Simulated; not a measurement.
{"formula": "NiPtBi", "space_group": "P-3m1", "property": "magnetic ground state among collinear orders", "method": {"name": "r²SCAN+rVV10", "program": "dft", "known_error": "On metals of V to Ni other than oxides and halides in our tests, it told rightly whether a magnet has a net moment or is an antiferromagnet in 82 of 96, made strong magnets' net moments 14% too large on average, and gave moments to 13 of 22 that have no magnetic order. Its competing phases and elements may have used any of our builds. Put on one zero, their energies agreed within 0.13 meV per atom in nine of ten, but about one magnetic run in fifty ended in another state."}, "notes": ["The moments are spins alone, and a site's is that within a sphere whose radius is about 0.4 of its atom's shortest bond.", "The values with spin–orbit coupling rest on a further run, with no atom moved and the spins started along c. All the others leave it out.", "Moments that are too large can reverse the polarisation's sign, as they do in iron.", "In our tests, without rVV10, r²SCAN made most magnetic metals' net moments too large, a few by over half. A weak moment can be several times too large, and even a large one may not be real."], "caution": "Some of these results are doubtful; see the notes after them.", "structure": {"cell": {"a": 4.04, "c": 8.304}, "sites": [["Ni", "2d", "1/3", "2/3", 0.0158], ["Pt", "2c", 0, 0, 0.1591], ["Bi", "2d", "1/3", "2/3", 0.6715]], "relaxed_in": "r²SCAN+rVV10", "starting_structure": "a calculated one from the Alexandria database"}, "values": {"magnetic_order": "ferromagnetic", "kind_of_order_is_decided_in_this_method": false, "net_moment_μB_per_formula_unit": 0.37, "magnetisation_T": 0.072, "site_moments_μB": {"Ni": 0.42}, "spin_polarisation_at_fermi_level_percent": -16, "with_spin_orbit": {"sizes_of_spin_moments_μB": {"Ni": 0.4}, "net_spin_moment_μB_per_formula_unit": 0.37}, "without_it_on_the_same_k_points": {"sizes_of_spin_moments_μB": {"Ni": 0.4}, "net_spin_moment_μB_per_formula_unit": 0.35}, "list_of_orders": [{"order": "spins opposed in all of the Ni–Ni pairs at 8.30 Å", "energy_meV_per_magnetic_atom": -0.5}, {"order": "parallel spins", "energy_meV_per_magnetic_atom": 0}, {"order": "no moments", "energy_meV_per_magnetic_atom": 12.9}]}, "ground_state": {"method": "r²SCAN+rVV10", "program": "dft", "energy_above_hull_meV_per_atom": 109}, "notes_on_the_results": {"notes": ["By their coarse meshes of k-points, the list's energies can be several meV off.", "The polarisation is averaged over about 0.1 eV, and is negative since it favours the minority spin.", "The magnetic order is undecided, since the lowest states are too close to rank with confidence. One of them has opposed spins and no net moment, and the values are for another. DFT often gives a metal weak moments that the real one lacks, so this one's may not be real.", "This is the lowest state found from ten collinear starts. The list's distances and energies, per Ni, are from rougher runs with fewer k-points, on the structure relaxed from parallel spins. With the two compared states relaxed and with the full k-points, the best other state lies within 0.1 meV per Ni of it."]}}